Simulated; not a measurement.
{"formula": "Li2MoO4", "space_group": "R-3", "property": "the electronic and static permittivities, Born charges and optical vibrations at Γ", "method": {"name": "the dielectric response, starting from the crystal as relaxed in PBE0", "program": "our DFT code", "run_in": "PBE0", "as_run": ["Our DFT code calculated the response to a field and the vibrations at Γ by perturbation theory in PBE0, for the relaxed crystal. The force constants come from a coarser k-mesh than usual, and are corrected by the change that r²SCAN shows between the two."], "by_quantity": ["birefringence: PBE0, of the electrons alone, at long wavelengths; in size", "refractive index: PBE0, of the electrons alone, at long wavelengths"], "in_general": "Perturbation theory gives the electronic permittivity and, except in most magnets, the Born charges. Where it can't take the ground state's functional, another stands in. Harmonic vibrations give the ions' part. Against measurements, r²SCAN's electronic permittivity was typically 5% off (HSE06's 2%), at worst 31% high or 66% low, and the top frequency 3%. Across 120 crystals, r²SCAN's static permittivity was typically 4% off below 20, and 21% above. Our DFT code gives the electrons' response and force constants. A repeat uses VASP. Our own scripts take slopes where runs give only forces or Berry phases, impose symmetry and sum rules, find the modes, and apply Gonze and Lee's formulas."}, "notes": ["Our DFT code calculated the response to a field and the vibrations at Γ by perturbation theory in PBE0, for the relaxed crystal. The force constants come from a coarser k-mesh than usual, and are corrected by the change that r²SCAN shows between the two."], "structure": {"cell": {"a": 14.36, "c": 9.569}, "sites": [["Li", "18f", 0.0176, 0.2109, 0.414], ["Li", "18f", 0.0207, 0.2128, 0.0851], ["Mo", "18f", 0.0171, 0.2131, 0.7496], ["O", "18f", 0.0014, 0.3264, 0.7485], ["O", "18f", 0.0848, 0.2115, 0.5975], ["O", "18f", 0.0861, 0.2127, 0.9015], ["O", "18f", 0.0983, 0.2098, 0.2496]], "relaxed_in": "PBE0", "starting_structure": "a measured one from the Crystallography Open Database"}, "values": {"electronic_permittivity": 2.66, "static_permittivity": 5.3, "refractive_index": 1.632, "birefringence": 0.007, "lowest_optical_vibration_at_Γ_in_cm⁻¹": 60, "highest_vibration_at_Γ_without_the_longitudinal_shift_in_cm⁻¹": 956, "highest_vibration_at_Γ_with_the_longitudinal_shift_in_cm⁻¹": 961}, "notes_on_the_results": {"notes": ["Electronic permittivity ε∞, with the ions held: 2.66 in the plane of a and b and 2.68 along c, with a mean of 2.66. Well below the gap and above the vibrations, the mean gives a refractive index of 1.632, and the birefringence is 0.007, with the higher index for a field along c.", "Born charges in e, as means over directions, with their range over an element's sites: Li +1.17 to +1.18, Mo +3.84, O −1.57 to −1.52.", "Static permittivity, with the ions free and the cell held: 5.23 in the plane of a and b and 5.58 along c, with a mean of 5.34. Of the 2.68 that the ions add to the mean, 0.56 comes from the vibration at 418 cm⁻¹ (kinetic energy 59% Li and 40% O) and 0.38 from that at 848 cm⁻¹ (79% O and 20% Mo). The lowest vibration that adds 0.1 or more is at 314 cm⁻¹ (69% O and 23% Li), and adds 0.16. The polar vibrations' mean frequency, weighted by what each adds and taken over inverse squares, is 411 cm⁻¹. That leaves out those under 188 cm⁻¹, which together add only 0.10.", "Optical vibrations at Γ, without the longitudinal shift, run from 60 to 956 cm⁻¹, and number 123. The lowest one's kinetic energy is 50% Mo and 45% O, and the highest one's 98% O. With the field that a long polar wave brings, the highest frequency in any direction is 961 cm⁻¹, and that vibration's kinetic energy is 83% O and 15% Mo."]}, "run_times": {"this_calculation": ["Our DFT code, PBE0 DFPT Γ-point phonons with their ground state (42 atoms, 2×2×2 k-mesh): 60 min on 32 vCPUs (AMD EPYC).", "Our DFT code, r²SCAN DFPT Γ-point phonons with their ground state, 2 runs (42 atoms): 55 s (2×2×2 k-mesh) and 2.2 min (3×3×3 k-mesh) on 16 vCPUs.", "Our DFT code, PBE0 single point (42 atoms, 4 k-points): 25 s on 16 vCPUs (Intel Xeon).", "Our DFT code, PBE0 DFPT permittivity and Born charges with their ground state (42 atoms, 4 k-points): 5.1 min on 16 vCPUs (AMD EPYC).", "Together these used 34 vCPU-hours."]}}